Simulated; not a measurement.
{"formula": "HgS", "space_group": "F-43m", "property": "point defect", "of": {"defect": "O on S's site"}, "method": {"name": "HSE06 supercell at one k-point, with the atoms held where r²SCAN+rVV10 left them after a search in PBEsol, and corrected for its size", "program": "VASP 6.6.1, with our DFT code for the band gap and the permittivities, and pydefect 0.10.1 for the correction", "known_error": "This sort of defect wasn't checked systematically, but donors' levels deeper than 0.1 eV were 0.3 eV from measured ones on average, and anion vacancies' 0.5 eV; those tests had no host whose gap r²SCAN closes."}, "notes": ["A shallow level's depth isn't the hybrid's own, since the model takes its mass and permittivity from the study in r²SCAN.", "The remaining notes are on the crystal's structure and ground state.", "A real form can lie above another if it is made at high pressure or temperature. DFT can also misrank two forms, as r²SCAN puts rutile above anatase, and hcp Co above bcc."], "caution": "Some of these results are doubtful; see the notes after them.", "values": {"host_band_gap_eV": 0.39, "stable_charges": [2, 1, 0], "transition_levels": [{"charges": "+2/+1", "above_valence_band_eV": 0.38, "below_conduction_band_eV": 0.01, "kind": "shallow donor"}, {"charges": "+1/0", "above_valence_band_eV": 0.39, "below_conduction_band_eV": 0.0, "kind": "shallow donor"}]}, "structure": {"cell": {"a": 5.895}, "sites": [["Hg", "4a", 0, 0, 0], ["S", "4c", 0.25, 0.25, 0.25]], "relaxed_in": "r²SCAN+rVV10", "starting_structure": "a measured one from the Crystallography Open Database"}, "ground_state": {"method": "r²SCAN+rVV10", "program": "our DFT code", "energy_above_hull_meV_per_atom": 42, "magnetic_order": "none"}, "notes_on_the_results": {"notes": ["Charges from +2 to −2 were calculated, in a supercell of 54 atoms whose images lie 12.5 Å apart. There, at one mean-value k-point, away from Γ, VASP relaxed 16 defect structures with PBEsol, and then, with r²SCAN+rVV10, the best at each charge that the defect held. A relaxation stops, often at its first step in the second functional, once it is predicted to gain under 4 meV more in the first or 8 meV in the second, and that gain is counted. One that runs out of steps may have up to 50 meV left. The size correction (after Kumagai and Oba) uses a static permittivity of 18.9, from our DFT code's perturbation theory with r²SCAN. That functional gives this crystal next to no gap, so the permittivity is a rough one, from a coarse k-mesh that avoids the points of high symmetry, and with the response to a field in HSE06.", "VASP then ran HSE06 on two of the defect's structures and on the perfect cell, with the atoms held. Those are the states that were stable in r²SCAN or might become so, and the hybrid hasn't tested any other charge. The valence-band top is the perfect cell's highest level, moved by r²SCAN's step from its k-point to the true top, and the gap of 0.4 eV is HSE06's by our DFT code. Spin–orbit coupling is left out, and may narrow that gap by up to a few tenths of an eV.", "As the Fermi level rises through the gap, the defect's charge goes from +2 to +1, then 0. (+2/+1) is shallow: no deeper state of its electron was found, and a hydrogen-like model with a calculated band mass of 0.078 free-electron masses binds it by roughly 0.012 eV. (+1/0) is shallow: no deeper state of its electron was found, and a hydrogen-like model with a calculated band mass of 0.078 free-electron masses binds it by under 0.01 eV. No negative state was found to be stable in the gap.", "Counting from the valence-band top, the study from r²SCAN+rVV10's energies, in the same gap, has (+2/0) at 0.17 eV.", "At a charge of +2, it has 1 S at 1.56 Å and 2 Hg at 2.67 to 2.74 Å, where S had 4 Hg at 2.55 Å (of which 2 Hg are now 3.25 to 4.50 Å away), and lies 1.6 Å off the site, and one S atom has moved 1.4 Å towards the defect's site.", "An electron that might trap itself beside it wasn't sought. With so narrow a gap in r²SCAN the bands are far from parabolic, so the band mass is rough, and so is a shallow level's depth. Only the nearest neighbours are listed, so longer bonds may be left out.", "In r²SCAN+rVV10 the crystal's bands meet or nearly do, so its step to the valence-band top is rough.", "The remaining notes are on the crystal's structure and ground state.", "The crystal lies 42 meV per atom above another structure of this formula, a measured one (COD 9012082) in space group P3_221.", "The ground state's bands, in r²SCAN+rVV10, touch or overlap only slightly, and that functional can close a real gap."]}, "run_times": {"this_property": ["Our DFT code, r²SCAN single point, 2 runs (2 atoms): 3 s (6×6×6 k-mesh) and 6 s (16×16×16 k-mesh) on 4 vCPUs (AMD EPYC).", "Our DFT code, r²SCAN single point with band energies, 4 runs (2 atoms): from 3 s (1,024 k-points, bands at 2 k-points) to 8 s (1,024 k-points, bands at 413 k-points) on 4 vCPUs (AMD EPYC), summing to 21 s.", "Our DFT code, HSE06 single point (2 atoms, 7×7×7 k-mesh): 6 s on 16 vCPUs (AMD EPYC).", "Our DFT code, HSE06 single point with band energies, 2 runs (2 atoms, 7×7×7 k-mesh, bands at 2 k-points): 10 to 11 s each on 16 vCPUs (AMD EPYC).", "Our DFT code, r²SCAN DFPT permittivity and Born charges with their ground state, stopped by an error (2 atoms, 6×6×6 k-mesh): 4 s on 16 vCPUs (AMD EPYC).", "Our DFT code, HSE06 DFPT permittivity and Born charges with their ground state (2 atoms, 6×6×6 k-mesh): 3.8 min on 16 vCPUs (AMD EPYC).", "Our DFT code, r²SCAN DFPT Γ-point phonons with their ground state (2 atoms, 6×6×6 k-mesh): 19 s on 4 vCPUs (AMD EPYC).", "pydefect, finite-size charge corrections, 18 runs: 2 to 3 s each on 4 vCPUs, summing to 46 s.", "Its runs, timed or not, include those on the perfect crystal, and the semilocal search for the defect's structures."]}}